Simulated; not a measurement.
{"step": "H2O* → OH* + H*", "face": "hexagonal MoSi₂(10-11)", "about": "Part of a network of reactions for the thermal atomic layer deposition of MoSi2 on itself. The slab was cut from the crystal at rev-vdW-DF2's lattice (a = 4.612, c = 6.600 Å), and is 6.8 Å thick, with its lowest 45% of atoms held and Si outermost. In rev-vdW-DF2 it had the lowest surface energy, by only 0.7%, of 24 endings of 6 low-index faces that aren't polar, each in its smallest cell, at chemical potentials midway between those of the film's equilibria with its two neighbouring solids. In rev-vdW-DF2's tests of this slab with Cl, CO and an adatom, a finer k-mesh than the energies' moved an energy of adsorption by up to 0.02 eV (1.5%), a wider cell (where the site was the same) by 0.02 eV (1.3%), and more held layers by 0.03 eV (2.0%), where the percentages are of those energies' mean size. The solid MoSi2 of a cycle's reactions is the usual form, against which this one's static energy is +0.028 eV an atom in rev-vdW-DF2. The film is taken to be this form of the crystal, though it may grow in another, or be amorphous.", "method": "Plane-wave PAW DFT in our DFT code. rev-vdW-DF2 made the structures and vibrations, from starts that learned potentials proposed, and r²SCAN+rVV10, optB88-vdW and RPBE are single points on those structures. optB88-vdW is close kin to rev-vdW-DF2, so their agreement shows little, and RPBE has no dispersion, so it binds large fragments too weakly. A star marks what is adsorbed. Each fragment is alone in its cell on a clean face, where a film that grows is crowded and rough. Energies are electronic, with no zero-point energy unless they say so. The slab is Mo18Si42, with its lowest 27 atoms held, in a cell of 1.07 nm² by 22.5 Å, with a dipole correction. Its k-mesh is 2×2 shifted for structures and 3×3 for energies, which are extrapolated from a Gaussian smearing of 0.2 eV. Each energy had a search for lower electronic states. rev-vdW-DF2's also tested for a magnet, and the other methods have spin only where it found one. Wavenumbers are with the slab held still, so by the reduced mass the stretch of a bond to one of its atoms is too low, by up to about half where that atom is much the lighter. Reactants and products are each at their lowest found, and apart, from runs that aren't among those timed here. Free molecules and solids were relaxed in rev-vdW-DF2 too, in cells and meshes of their own, and each method has one cutoff for them and the slab. Atoms count as bonded within 1.22 times the sum of their covalent radii plus 0.1 Å, and hollows of different stacking aren't told apart.", "search": "The learned potential PET-MAD began 18 scans and 40 guesses with the bonds half made, and refined the lowest, which it also tried at 24 other places. Another learned potential climbed from 32 copies of the lowest tops. DFT tried 4 of the lowest paths, and a lower one may exist. Moves between sites and conformers are taken to be faster than the step. One calculator jumped between all these structures, which is the likely cause of any warning on its trajectory's energy.", "known_errors": ["Against 15 barriers of small molecules on Ru, Rh, Ir and NiAl, derived from measurements (three are those of functionals that match molecular beams, one of them RPBE), the mean absolute error was 0.41 eV (46% of the mean size) in rev-vdW-DF2, 0.50 (55%) in r²SCAN+rVV10, 0.35 (39%) in optB88-vdW and 0.16 (18%) in RPBE. On average rev-vdW-DF2 put the 7 from the gas 0.56 eV (77%) too low, the 5 splittings on the surface 0.29 eV (31%) too low and the 3 recombinations 0.28 eV (22%) too high. In rev-vdW-DF2, 29 differences between them of over 0.2 eV (0.87 on average) were 58% off, and 86% had the right sign. So rev-vdW-DF2 missed our pass mark (0.2 eV and 25%, with differences under 50% off and 85% right in sign). RPBE met it. Trends between faces are barely tested. No measured case had a halogen, a precursor or a large ligand, or was on Mo or a silicide.", "A random 162 steps were searched again on PET-MAD alone, about three times as hard and from another seed. In rev-vdW-DF2 its top was over 0.1 eV lower (about 14% of a typical barrier) in 24, and that much higher in 11. Only 10 of the lower ones were converged saddles that lead to the products, and those were at most 0.5 eV lower.", "As a test of the program alone, VASP made r²SCAN+rVV10 single points on the same structures for 1099 steps of smaller fragments without spin. Its barriers differed from our DFT code's by a mean 0.004 eV (0.6% of their mean size), and by at most 0.03."], "outcome": "The top is a saddle that was converged on DFT's forces, with a negative curvature along its mode. DFT relaxations from its two sides gave the structures before and after it. Those could stop at 0.05 eV/Å, so either may be a shelf and no true minimum.", "top_above_the_reactants_eV": {"rev-vdW-DF2": 0.4, "r²SCAN+rVV10": 0.4, "optB88-vdW": 0.39, "RPBE": 0.47, "range": "0.08 eV, 19% of their mean size (0.01 eV without RPBE)"}, "top_above_the_free_molecule_eV": {"rev-vdW-DF2": -0.01, "r²SCAN+rVV10": -0.13, "optB88-vdW": 0.01, "RPBE": 0.45, "range": "0.58 eV, 387% of their mean size (0.14 eV without RPBE)", "signs": "differ, but only by RPBE's"}, "reaction_energy_eV": {"rev-vdW-DF2": -1.19, "r²SCAN+rVV10": -1.37, "optB88-vdW": -1.27, "RPBE": -0.98, "range": "0.39 eV, 32% of their mean size (0.18 eV without RPBE)", "signs": "agree"}, "rates": {"about": "By transition-state theory, at kT/h over the highest in free energy of the top and the two sides, with no tunnelling, diffusion or count of equivalent paths. Where two fragments meet, a constant is per site, and is to be multiplied by both coverages. The adsorbate's atoms vibrate harmonically on a rigid slab, with imaginary modes and those under 50 cm⁻¹ raised to that, which understates the entropy of what is loosely bound.", "°C": [200, 300, 400], "forward": {"rev-vdW-DF2_zero_point_change_to_the_top_eV": -0.16, "rev-vdW-DF2_prefactor_over_the_top_at_300_°C_per_s": "1.7e+12", "log10_rate_constant_per_s": {"rev-vdW-DF2": [9.7, 10.1, 10.5], "r²SCAN+rVV10": [9.7, 10.2, 10.5], "optB88-vdW": [9.8, 10.2, 10.5], "RPBE": [8.9, 9.5, 9.9], "range": [0.9, 0.7, 0.6], "range_without_RPBE": [0.1, 0.1, 0.0]}}, "backward": {"rev-vdW-DF2_zero_point_change_to_the_top_eV": -0.07, "rev-vdW-DF2_prefactor_over_the_top_at_300_°C_per_s": "1.4e+13", "log10_rate_constant_per_s": {"rev-vdW-DF2": [-3.1, -0.2, 1.8], "r²SCAN+rVV10": [-5.0, -1.8, 0.5], "optB88-vdW": [-3.9, -0.9, 1.2], "RPBE": [-1.7, 1.0, 2.8], "range": [3.3, 2.8, 2.3], "range_without_RPBE": [1.9, 1.6, 1.3]}}, "from_the_gas": {"about": "Of an ideal gas that is trapped at every collision, and then either leaves or takes this step, on 15 sites a nm².", "collisions_per_site_and_s_at_10_Pa": [19000.0, 17000.0, 16000.0], "log10_chance_per_collision": {"rev-vdW-DF2": [-2.2, -2.3, -2.4], "r²SCAN+rVV10": [-1.0, -1.3, -1.5], "optB88-vdW": [-2.4, -2.5, -2.5], "RPBE": [-7.1, -6.3, -5.8], "range": [6.1, 5.0, 4.3], "range_without_RPBE": [1.4, 1.2, 1.0]}}}, "in_rev-vdW-DF2": {"apart": {"H2O*": "O to 1 Si", "H*": "H to 1 Mo and 1 Si", "OH*": "O to 1 Mo and 1 Si"}, "along_the_path": {"before": {"eV_against_the_top_on_the_structures_mesh": -0.4, "parting_O1–H3_Å": 0.99, "bonded": "O to 1 Si"}, "top": {"eV_against_the_top_on_the_structures_mesh": 0.0, "parting_O1–H3_Å": 1.33, "bonded": "O to 1 Si; H to 1 Si"}, "after": {"eV_against_the_top_on_the_structures_mesh": -1.34, "parting_O1–H3_Å": 2.96, "bonded": "O to 1 Si; H to 1 Mo and 1 Si"}}, "at_the_top": {"bonds_to_the_slab_Å": {"O1–Si(s)": [1.8], "H3–Si(s)": [1.79]}, "own_bonds_Å": {"O1–H2": 0.98}, "bader_charge_e": -0.52, "bader_charges_e": {"O1": -1.26, "H2": 0.57, "H3": 0.18}, "work_function_eV": {"clean": 5.07, "with_it": 4.88}, "largest_move_of_a_slab_atom_Å": 0.3, "wavenumbers_cm-1": "1269i 127 285 467 490 732 914 1185 3515", "structure_Å": "O1 0.00 0.00 1.10; H2 0.96 0.09 1.28; H3 -0.53 1.20 0.88; Si(s) -0.33 -0.71 -0.52; Si(s) -1.91 1.97 0.05"}}, "notes": ["No barrier was sought between the gas and its adsorbed state."], "run_times": ["a search for a fragment's poses with the learned potential PET-MAD (63 atoms): 191 s on 16 vCPUs (AMD EPYC).", "a search for a step's saddles with the learned potential PET-MAD (63 atoms): 901 s on 16 vCPUs (Intel Xeon).", "rev-vdW-DF2 search for a saddle and its ends in our DFT code, with the learned potential PET-MAD choosing the steps, 2 runs (63 atoms): 456 to 1,346 s each on 16 vCPUs (Intel Xeon).", "rev-vdW-DF2 relaxation of a slab in our DFT code (60 atoms): 35 s on 16 vCPUs (Intel Xeon).", "rev-vdW-DF2 single point on a slab in our DFT code, with a search for lower electronic states, 3 runs (60 to 63 atoms): 17 to 202 s each on 16 vCPUs (AMD EPYC).", "r²SCAN+rVV10 single point on a slab in our DFT code, with a search for lower electronic states, 2 runs (60 to 63 atoms): 61 to 122 s each on 16 vCPUs (AMD EPYC, Intel Xeon).", "optB88-vdW single point on a slab in our DFT code, with a search for lower electronic states, 2 runs (60 to 63 atoms): 31 to 101 s each on 16 vCPUs (AMD EPYC, Intel Xeon).", "RPBE single point on a slab in our DFT code, with a search for lower electronic states, 2 runs (60 to 63 atoms): 28 to 34 s each on 16 vCPUs (AMD EPYC, Intel Xeon).", "searches for saddles and their ends with a learned potential, and not DFT (63 atoms): 12 s on one shared H100.", "rev-vdW-DF2 force constants of an adsorbate by finite differences in our DFT code (63 atoms): 197 s on 16 vCPUs (Intel Xeon)."]}